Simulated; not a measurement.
{"film": "amorphous Si₄O₅N₂", "gas": "NH₃", "bond": "Si–O", "reaction": "Si–O + NH₃ → Si–NH₂ + H–O", "method": "Plane-wave PAW DFT in VASP 6.6.1, at Γ, in fixed periodic cells with one molecule and no spin. The learned potential PET-MAD, with D3(BJ), proposed paths from each bond's roomiest sides, chose the bonds that DFT repeats, and chose the optimiser's steps. r²SCAN+rVV10 converged every minimum and saddle on its own forces at 400 eV, and relaxed down both sides of each saddle. Vibrations, and the energies that an outcome or a doubt quotes, are also at those settings. The other energies are single points at those structures, at 600 eV and with harder PAW datasets for most non-metals, in r²SCAN+rVV10, r²SCAN, rev-vdW-DF2 and PBE0-D3(BJ), of which the last three may prefer other structures. The top and the products were also tried as a triplet and with opposed spins, in r²SCAN+rVV10.", "cells": "The film is modelled by 6 periodic cells, with no surface, which were chosen from 32 for a low energy, a wide gap and few dangling bonds. First learned NEP potentials quenched them from the melt at a median of about 4 K/ps and a chosen density, with springs against gas molecules, and the learned PET-MAD-S 1.6 annealed those. r²SCAN, in an earlier build of our DFT code, then aged each by keeping whichever of over 100 local disturbances lowered it, and r²SCAN+rVV10 relaxed it to zero stress. This record uses 3 of them, with their atoms relaxed again in VASP.", "atoms_in_a_cell": {"N": 20, "O": 50, "Si": 40}, "check_against_measurements": "These reactions missed our check against the literature, which is thin, and covers only H₂O and H₂ at Si–O, Ge–O, Si–Si and Si–N. With zero-point energies, r²SCAN+rVV10's lowest energies of reaction were 0.5 to 1.6 eV under four measured enthalpies, in silica, a sodium silicate and amorphous silicon, with one sign right. That mean error of 1.1 eV, or 530% of their size, misses both our first mark of 35% and the looser 0.3 eV that replaced it. Looking afterwards, we found each measured value between our lowest and typical ones, so these quickly made cells' most strained bonds are probably weaker than those that such measurements see. Only two of three measured orders were right, as H₂ came out harder to free from silicon than from its nitride. Two barriers met their mark of 25% on average, which says little: H₂'s release from silicon was 36% too high, and SiO₂'s typical barrier for H₂O matched a value that a model only extrapolates from the growth of cracks.", "known_errors": "In 14 such reactions of small molecules, all four functionals put the top too low against CCSD(T), by 0.16 to 0.23 eV on average (12 to 18%). So their agreement doesn't bound the error, and a rate may be 10³ to 10⁴ times too high at 25 °C, though tunnelling would raise the true one. Their energies of reaction were 0.03 to 0.05 eV off (4 to 8%). At 26 bonds in films, none of them a sulphide or selenide, our second DFT code agreed in r²SCAN+rVV10 to about 0.01 eV (1 to 2%). So did a 2×2×2 mesh, but for In₂O₃ and silicon's Si–Si, where it was 0.05 to 0.08 eV higher (3 to 13%). The search can miss the molecule's lowest pose near a bond, which leaves a barrier too low. The rest is by the learned potential. In a cell twice as wide, tops moved by 0.05 eV on average (3%) and products by 0.08 eV (13%), mostly down. The choice of random bonds leaves a typical value unsure by about 0.2 eV (11% of a top, and 27% of an energy of reaction), and a lowest value depends on these cells' few most strained bonds. In eight cases of silicon's compounds with no metal, a search with twice the effort moved no lowest or median top or energy of reaction by over 0.07 eV (7% of their mean size).", "definitions": "The molecule H–Y splits across one of the film's bonds M–X, to give M–Y and X–H. Here M is Si, X is O, and Y is the molecule's N. Energies over the free gas include the strain of making room in a cell of fixed volume, which a surface would spare, and which can outweigh the bonds' own energies in a dense film or for a large molecule. The molecule reacts alone, inside the film. A second molecule, a surface, a charge or a radical can lower the barrier greatly. Other reactions, as where H goes to an atom that isn't bonded to M, weren't searched, and may be easier or end lower. These products too may lie lower once they have moved further apart. The top is the path's highest saddle, and the barrier counts from the lowest minimum found before it, which is usually the intact molecule near the bond or bound to M. Its way through the film to that minimum isn't included, and may be the slower step. The potential also proposed other forms of the molecule and of the products near the path's two ends, and the ways between those and the path weren't followed. The energy of reaction is that of the products' lowest form found. Where the film relaxed lower once the gas was taken away, energies count from that. Rates are for one bond, by harmonic transition-state theory, with no tunnelling or back reaction. Only the molecule, M, X and X's own H vibrate, none more softly than 60 cm⁻¹. A prefactor goes with the barrier as given, and so holds the zero-point term. The rate at 1 bar is the rate once there times the chance that a molecule is there, in equilibrium with an ideal gas, and free energies have each gas at 1 bar. The film needn't last at these temperatures.", "search": "The cells have 301 such bonds. The potential searched 24 at random, and 24 more whose tops or products were their cell's lowest in a quicker look at the rest. At the random ones it found a saddle at 23 and products that didn't last at 1. Those counts aren't DFT's. At each bond with a barrier the potential then tried eight more poses of the intact molecule, and any in which the film had moved far or settled was passed over. DFT relaxed the lowest if it looked likely to add at least 0.08 eV and a tenth to the barrier, beyond any lasting change of the film at the path's start. ", "summary_eV": {"the lowest top over the free gas": {"r²SCAN+rVV10": 0.22, "r²SCAN": 0.5, "rev-vdW-DF2": 0.43, "PBE0-D3(BJ)": 0.15}, "the barrier at the bond with the lowest top": {"r²SCAN+rVV10": 0.59, "r²SCAN": 0.59, "rev-vdW-DF2": 0.54, "PBE0-D3(BJ)": 0.62}, "the lowest energy of reaction": {"r²SCAN+rVV10": -0.66, "r²SCAN": -0.38, "rev-vdW-DF2": -0.42, "PBE0-D3(BJ)": -0.76}, "a typical top over the free gas": {"r²SCAN+rVV10": 2.25, "r²SCAN": 2.53, "rev-vdW-DF2": 2.29, "PBE0-D3(BJ)": 2.2, "note": "It's over 3 bonds. M and X stay bonded at 2 of them."}, "a typical barrier": {"r²SCAN+rVV10": 2.39, "r²SCAN": 2.39, "rev-vdW-DF2": 2.33, "PBE0-D3(BJ)": 2.36, "note": "It's over 3 bonds. M and X stay bonded at 2 of them."}, "a typical energy of reaction": {"r²SCAN+rVV10": 1.56, "r²SCAN": 1.83, "rev-vdW-DF2": 1.6, "PBE0-D3(BJ)": 1.49, "note": "It's over 3 bonds. M and X stay bonded at 2 of them."}}, "methods_agree_on": {"the sign of the lowest energy of reaction": true, "the sign of a typical energy of reaction": true, "the order of the bonds' tops": true, "the order of their energies of reaction": false}, "bonds": [{"cell": 1, "atoms_M_and_X": [108, 29], "chosen_for": "being typical", "outcome": "The path has one saddle. The barrier counts from another minimum of the molecule's, which lies 0.48 eV under the path's start. The molecule rests on another atom than M, and the barrier includes its move from there, where it may split more easily. M and X stay bonded in the products.", "over_the_free_gas_and_the_bare_film_eV": {"before the top": {"r²SCAN+rVV10": -0.55, "r²SCAN": -0.27, "rev-vdW-DF2": -0.48, "PBE0-D3(BJ)": -0.57}, "top": {"r²SCAN+rVV10": 2.22, "r²SCAN": 2.5, "rev-vdW-DF2": 2.16, "PBE0-D3(BJ)": 2.24}, "products": {"r²SCAN+rVV10": 1.39, "r²SCAN": 1.67, "rev-vdW-DF2": 1.35, "PBE0-D3(BJ)": 1.36}}, "barrier_eV": {"r²SCAN+rVV10": 2.76, "r²SCAN": 2.77, "rev-vdW-DF2": 2.64, "PBE0-D3(BJ)": 2.82}, "r²SCAN+rVV10": {"zero-point_energies_to_add_eV": {"before the top": 0.16, "top": 0.1, "products": 0.16}, "top's_imaginary_wavenumber_with_the_rest_of_the_film_held_per_cm": 132, "bare_film": {"M's_neighbours_Å": "O 1.61, O 1.62, O 1.63, N 1.69", "X's_neighbours_Å": "Si 1.62, Si 1.62", "angles_at_X_from_M_degrees": [124], "distances_Å": {"M–X": 1.62}, "Bader_charges": {"M": 3.23, "X": -1.63}, "gap_at_Γ_eV": {"r²SCAN+rVV10": 4.91, "PBE0-D3(BJ)": 6.73}}, "before the top": {"distances_Å": {"M–X": 1.62, "M–Y": 3.8, "Y–H": 1.02, "X–H": 2.46}, "Bader_charges": {"M": 3.23, "X": -1.63, "Y": -1.34, "H": 0.46}, "Y's_neighbours_Å": "H 1.02, H 1.02, H 1.02, Si 2.07", "other_bonds_changed": {"made": {"Si–N(Y)": 1}}, "gap_at_Γ_eV": {"r²SCAN+rVV10": 4.67, "PBE0-D3(BJ)": 6.51}}, "top": {"distances_Å": {"M–X": 1.84, "M–Y": 1.79, "Y–H": 1.99, "X–H": 0.98}, "Bader_charges": {"M": 3.21, "X": -1.5, "Y": -1.58, "H": 0.66}, "gap_at_Γ_eV": {"r²SCAN+rVV10": 4.08, "PBE0-D3(BJ)": 5.93}}, "products": {"distances_Å": {"M–X": 1.93, "M–Y": 1.81, "Y–H": 3.14, "X–H": 0.97}, "Bader_charges": {"M": 3.21, "X": -1.46, "Y": -1.64, "H": 0.64}, "Y's_neighbours_Å": "H 1.01, H 1.02, Si 1.81, Si 1.95", "other_bonds_changed": {"made": {"Si–N(Y)": 1}}, "gap_at_Γ_eV": {"r²SCAN+rVV10": 4.86, "PBE0-D3(BJ)": 6.68}}, "atoms_about_M_at_the_top_Å": "Si(M) 0.00 0.00 0.00; O 0.28 1.08 -1.23; N 0.67 -1.56 -0.25; O 1.16 0.92 1.01; N(Y) -1.69 -0.38 -0.46; O(X) -0.75 -0.16 1.67; H(H) -1.59 -0.64 1.51; H -1.87 -0.39 -1.45; H -2.05 -1.27 -0.11; Si -1.07 1.22 2.58; O -1.44 2.45 1.62; O -1.90 1.03 -2.68; O 0.09 1.43 3.64; O -2.41 0.75 3.32; O -0.86 -1.15 4.08; O -3.06 -1.71 2.78; Si -2.40 -0.76 3.88", "rates": {"25 °C": {"log10_prefactor_per_s": 13.5, "log10_rate_once_there_per_s": -33.2, "log10_rate_at_1_bar_per_s": -34.3, "its_range_over_the_methods": [-39.1, -33.2], "free_energy_of_reaction_eV": 2.02}, "400 °C": {"log10_prefactor_per_s": 13.1, "log10_rate_once_there_per_s": -7.6, "log10_rate_at_1_bar_per_s": -12.7, "its_range_over_the_methods": [-14.8, -12.2], "free_energy_of_reaction_eV": 2.68}, "900 °C": {"log10_prefactor_per_s": 13.0, "log10_rate_once_there_per_s": 1.2, "log10_rate_at_1_bar_per_s": -5.2, "its_range_over_the_methods": [-6.4, -4.9], "free_energy_of_reaction_eV": 3.53}}}}, {"cell": 1, "atoms_M_and_X": [108, 46], "chosen_for": "being typical", "outcome": "The path has one saddle. The barrier counts from another minimum of the molecule's, which lies 0.19 eV under the path's start.", "over_the_free_gas_and_the_bare_film_eV": {"before the top": {"r²SCAN+rVV10": 0.24, "r²SCAN": 0.54, "rev-vdW-DF2": 0.39, "PBE0-D3(BJ)": 0.26}, "top": {"r²SCAN+rVV10": 2.68, "r²SCAN": 2.97, "rev-vdW-DF2": 2.69, "PBE0-D3(BJ)": 2.64}, "products": {"r²SCAN+rVV10": 1.63, "r²SCAN": 1.89, "rev-vdW-DF2": 1.62, "PBE0-D3(BJ)": 1.58}}, "barrier_eV": {"r²SCAN+rVV10": 2.44, "r²SCAN": 2.43, "rev-vdW-DF2": 2.29, "PBE0-D3(BJ)": 2.39}, "r²SCAN+rVV10": {"zero-point_energies_to_add_eV": {"before the top": 0.14, "top": 0.05, "products": 0.16}, "top's_imaginary_wavenumber_with_the_rest_of_the_film_held_per_cm": 423, "bare_film": {"M's_neighbours_Å": "O 1.61, O 1.62, O 1.63, N 1.69", "X's_neighbours_Å": "Si 1.60, Si 1.61", "angles_at_X_from_M_degrees": [149], "distances_Å": {"M–X": 1.61}, "Bader_charges": {"M": 3.23, "X": -1.64}, "gap_at_Γ_eV": {"r²SCAN+rVV10": 4.91, "PBE0-D3(BJ)": 6.73}}, "before the top": {"distances_Å": {"M–X": 1.61, "M–Y": 3.26, "Y–H": 1.02, "X–H": 3.13}, "Bader_charges": {"M": 3.24, "X": -1.64, "Y": -1.22, "H": 0.4}, "Y's_neighbours_Å": "H 1.01, H 1.02, H 1.02", "gap_at_Γ_eV": {"r²SCAN+rVV10": 4.81, "PBE0-D3(BJ)": 6.65}}, "top": {"distances_Å": {"M–X": 2.03, "M–Y": 1.83, "Y–H": 1.75, "X–H": 1.0}, "Bader_charges": {"M": 3.19, "X": -1.5, "Y": -1.57, "H": 0.66}, "gap_at_Γ_eV": {"r²SCAN+rVV10": 4.26, "PBE0-D3(BJ)": 6.11}}, "products": {"distances_Å": {"M–X": 2.91, "M–Y": 1.77, "Y–H": 3.23, "X–H": 0.96}, "Bader_charges": {"M": 3.2, "X": -1.42, "Y": -1.69, "H": 0.61}, "Y's_neighbours_Å": "H 1.02, H 1.03, Si 1.77, Si 1.93", "other_bonds_changed": {"made": {"Si–N(Y)": 1}}, "gap_at_Γ_eV": {"r²SCAN+rVV10": 4.75, "PBE0-D3(BJ)": 6.59}}, "atoms_about_M_at_the_top_Å": "Si(M) 0.00 0.00 0.00; O 0.85 0.65 1.24; O -1.46 0.17 0.79; N -0.10 -1.74 -0.14; N(Y) 1.24 0.27 -1.32; O(X) -0.53 1.74 -0.89; H(H) 0.39 1.80 -1.25; H 2.08 0.78 -1.07; H 1.52 -0.50 -1.92; Si 1.43 -2.49 0.21; O 2.53 -1.37 0.56; Si -1.77 1.12 2.05; Si -1.46 1.91 -2.25; O 2.02 2.86 0.40; O -2.67 0.81 -2.21; O -2.13 2.59 1.49; O -0.41 1.90 -3.48; O -2.17 3.33 -2.03", "rates": {"25 °C": {"log10_prefactor_per_s": 14.0, "log10_rate_once_there_per_s": -27.2, "log10_rate_at_1_bar_per_s": -41.2, "its_range_over_the_methods": [-46.1, -40.5], "free_energy_of_reaction_eV": 2.25}, "400 °C": {"log10_prefactor_per_s": 13.3, "log10_rate_once_there_per_s": -4.9, "log10_rate_at_1_bar_per_s": -15.6, "its_range_over_the_methods": [-17.7, -15.3], "free_energy_of_reaction_eV": 2.9}, "900 °C": {"log10_prefactor_per_s": 13.2, "log10_rate_once_there_per_s": 2.7, "log10_rate_at_1_bar_per_s": -6.7, "its_range_over_the_methods": [-7.9, -6.5], "free_energy_of_reaction_eV": 3.72}}}}, {"cell": 2, "atoms_M_and_X": [79, 40], "chosen_for": "being typical", "outcome": "The path has one saddle. The barrier counts from another minimum of the molecule's, which lies 0.20 eV under the path's start. The molecule rests on another atom than M, and the barrier includes its move from there, where it may split more easily. M and X stay bonded in the products.", "over_the_free_gas_and_the_bare_film_eV": {"before the top": {"r²SCAN+rVV10": -0.12, "r²SCAN": 0.16, "rev-vdW-DF2": -0.03, "PBE0-D3(BJ)": -0.17}, "top": {"r²SCAN+rVV10": 1.85, "r²SCAN": 2.12, "rev-vdW-DF2": 2.03, "PBE0-D3(BJ)": 1.71}, "products": {"r²SCAN+rVV10": 1.65, "r²SCAN": 1.93, "rev-vdW-DF2": 1.84, "PBE0-D3(BJ)": 1.53}}, "barrier_eV": {"r²SCAN+rVV10": 1.96, "r²SCAN": 1.96, "rev-vdW-DF2": 2.05, "PBE0-D3(BJ)": 1.88}, "r²SCAN+rVV10": {"zero-point_energies_to_add_eV": {"before the top": 0.18, "top": 0.06, "products": 0.14}, "top's_imaginary_wavenumber_with_the_rest_of_the_film_held_per_cm": 247, "bare_film": {"M's_neighbours_Å": "O 1.61, O 1.61, O 1.67, N 1.71", "X's_neighbours_Å": "Si 1.61, Si 1.64", "angles_at_X_from_M_degrees": [131], "distances_Å": {"M–X": 1.61}, "Bader_charges": {"M": 3.21, "X": -1.63}, "gap_at_Γ_eV": {"r²SCAN+rVV10": 4.25, "PBE0-D3(BJ)": 6.07}}, "before the top": {"distances_Å": {"M–X": 1.61, "M–Y": 3.75, "Y–H": 1.02, "X–H": 3.57}, "Bader_charges": {"M": 3.21, "X": -1.64, "Y": -1.38, "H": 0.49}, "Y's_neighbours_Å": "H 1.02, H 1.02, H 1.02, Si 1.95", "other_bonds_changed": {"made": {"Si–N(Y)": 1}}, "gap_at_Γ_eV": {"r²SCAN+rVV10": 4.13, "PBE0-D3(BJ)": 5.95}}, "top": {"distances_Å": {"M–X": 1.82, "M–Y": 1.76, "Y–H": 1.57, "X–H": 1.04}, "Bader_charges": {"M": 3.21, "X": -1.55, "Y": -1.6, "H": 0.65}, "gap_at_Γ_eV": {"r²SCAN+rVV10": 4.23, "PBE0-D3(BJ)": 6.04}}, "products": {"distances_Å": {"M–X": 1.94, "M–Y": 1.69, "Y–H": 2.52, "X–H": 0.97}, "Bader_charges": {"M": 3.2, "X": -1.48, "Y": -1.62, "H": 0.66}, "Y's_neighbours_Å": "H 1.01, H 1.02, Si 1.69", "gap_at_Γ_eV": {"r²SCAN+rVV10": 4.15, "PBE0-D3(BJ)": 5.97}}, "atoms_about_M_at_the_top_Å": "Si(M) 0.00 0.00 0.00; O -1.45 -0.69 0.40; N 1.17 -0.13 1.30; N(Y) 0.66 -1.26 -1.03; O -0.24 1.65 0.57; O(X) -0.11 0.73 -1.66; H(H) 0.44 -0.07 -2.02; H -0.04 -1.83 -1.51; H 1.36 -1.85 -0.62; Si 0.48 1.33 2.00; Si -0.47 2.02 -2.60; N -1.68 -2.94 -1.18; N -1.65 3.00 -1.85; O 2.86 -2.06 -1.75; O 3.05 0.61 -2.78; N 1.07 2.62 -3.12; O -1.13 1.28 -3.87; Si 2.87 -1.01 -3.00; O 1.53 -1.08 -3.94", "rates": {"25 °C": {"log10_prefactor_per_s": 14.6, "log10_rate_once_there_per_s": -18.5, "log10_rate_at_1_bar_per_s": -27.3, "its_range_over_the_methods": [-31.9, -25.0], "free_energy_of_reaction_eV": 2.25}, "400 °C": {"log10_prefactor_per_s": 13.7, "log10_rate_once_there_per_s": -1.0, "log10_rate_at_1_bar_per_s": -9.6, "its_range_over_the_methods": [-11.6, -8.6], "free_energy_of_reaction_eV": 2.87}, "900 °C": {"log10_prefactor_per_s": 13.4, "log10_rate_once_there_per_s": 5.0, "log10_rate_at_1_bar_per_s": -3.4, "its_range_over_the_methods": [-4.6, -2.8], "free_energy_of_reaction_eV": 3.66}}}}, {"cell": 2, "atoms_M_and_X": [79, 62], "chosen_for": "a low top and low products", "outcome": "The path has 2 saddles. The lowest minimum before its top is no longer the intact molecule. The products' lowest form is 0.33 eV under the path's own end.", "over_the_free_gas_and_the_bare_film_eV": {"before the top": {"r²SCAN+rVV10": -0.62, "r²SCAN": -0.32, "rev-vdW-DF2": -0.41, "PBE0-D3(BJ)": -0.6}, "top": {"r²SCAN+rVV10": 0.31, "r²SCAN": 0.61, "rev-vdW-DF2": 0.47, "PBE0-D3(BJ)": 0.29}, "products": {"r²SCAN+rVV10": -0.66, "r²SCAN": -0.38, "rev-vdW-DF2": -0.42, "PBE0-D3(BJ)": -0.76}}, "barrier_eV": {"r²SCAN+rVV10": 0.94, "r²SCAN": 0.93, "rev-vdW-DF2": 0.88, "PBE0-D3(BJ)": 0.89}, "r²SCAN+rVV10": {"zero-point_energies_to_add_eV": {"before the top": 0.17, "top": 0.02, "products": 0.14}, "top's_imaginary_wavenumber_with_the_rest_of_the_film_held_per_cm": 777, "each_step's_start,_saddle_and_end_over_the_path's_start,_at_the_search's_settings,_eV": [[0.0, 0.11, -0.81], [-0.81, 0.15, -0.48]], "bare_film": {"M's_neighbours_Å": "O 1.61, O 1.61, O 1.67, N 1.71", "X's_neighbours_Å": "Si 1.65, Si 1.67", "angles_at_X_from_M_degrees": [91], "distances_Å": {"M–X": 1.67}, "Bader_charges": {"M": 3.21, "X": -1.62}, "gap_at_Γ_eV": {"r²SCAN+rVV10": 4.25, "PBE0-D3(BJ)": 6.07}}, "before the top": {"distances_Å": {"M–X": 2.95, "M–Y": 1.89, "Y–H": 1.03, "X–H": 2.41}, "Bader_charges": {"M": 3.19, "X": -1.63, "Y": -1.48, "H": 0.52}, "Y's_neighbours_Å": "H 1.03, H 1.03, H 1.04, Si 1.89", "other_bonds_changed": {"made": {"O(X)–Si": 1}, "parted": {"N–Si": 1}}, "gap_at_Γ_eV": {"r²SCAN+rVV10": 3.75, "PBE0-D3(BJ)": 5.54}}, "top": {"distances_Å": {"M–X": 2.93, "M–Y": 1.79, "Y–H": 1.25, "X–H": 1.29}, "Bader_charges": {"M": 3.2, "X": -1.49, "Y": -1.57, "H": 0.55}, "gap_at_Γ_eV": {"r²SCAN+rVV10": 4.33, "PBE0-D3(BJ)": 6.15}}, "products": {"distances_Å": {"M–X": 3.13, "M–Y": 1.74, "Y–H": 3.4, "X–H": 0.97}, "Bader_charges": {"M": 3.21, "X": -1.47, "Y": -1.7, "H": 0.64}, "Y's_neighbours_Å": "H 1.01, H 1.02, Si 1.74, Si 1.99", "other_bonds_changed": {"made": {"Si–N(Y)": 1}}, "gap_at_Γ_eV": {"r²SCAN+rVV10": 4.27, "PBE0-D3(BJ)": 6.08}}, "atoms_about_M_at_the_top_Å": "Si(M) 0.00 0.00 0.00; O -0.56 -1.46 0.23; O 0.16 0.53 -1.52; N 1.30 0.29 1.03; N(Y) -1.37 1.03 0.53; H(H) -0.70 2.08 0.63; H -2.11 1.10 -0.17; H -1.77 0.82 1.45; Si 0.84 1.76 1.90; O(X) 0.36 2.80 0.79; O -0.38 1.58 3.00; N -1.51 2.81 -1.84; O -2.02 3.71 1.03; Si -1.69 4.03 -0.54; N -0.40 5.33 -0.61; O 1.80 5.13 1.56", "rates": {"25 °C": {"log10_prefactor_per_s": 15.2, "log10_rate_once_there_per_s": -0.7, "log10_rate_at_1_bar_per_s": -1.1, "its_range_over_the_methods": [-5.8, -0.6], "free_energy_of_reaction_eV": -0.05}, "400 °C": {"log10_prefactor_per_s": 14.0, "log10_rate_once_there_per_s": 7.0, "log10_rate_at_1_bar_per_s": 2.0, "its_range_over_the_methods": [-0.2, 2.2], "free_energy_of_reaction_eV": 0.6}, "900 °C": {"log10_prefactor_per_s": 13.7, "log10_rate_once_there_per_s": 9.6, "log10_rate_at_1_bar_per_s": 3.2, "its_range_over_the_methods": [1.9, 3.3], "free_energy_of_reaction_eV": 1.42}}}}, {"cell": 2, "atoms_M_and_X": [101, 62], "chosen_for": "a low top", "outcome": "The path has one saddle.", "over_the_free_gas_and_the_bare_film_eV": {"before the top": {"r²SCAN+rVV10": -0.38, "r²SCAN": -0.09, "rev-vdW-DF2": -0.1, "PBE0-D3(BJ)": -0.47}, "top": {"r²SCAN+rVV10": 0.22, "r²SCAN": 0.5, "rev-vdW-DF2": 0.43, "PBE0-D3(BJ)": 0.15}, "products": {"r²SCAN+rVV10": -0.46, "r²SCAN": -0.17, "rev-vdW-DF2": -0.22, "PBE0-D3(BJ)": -0.52}}, "barrier_eV": {"r²SCAN+rVV10": 0.59, "r²SCAN": 0.59, "rev-vdW-DF2": 0.54, "PBE0-D3(BJ)": 0.62}, "r²SCAN+rVV10": {"zero-point_energies_to_add_eV": {"before the top": 0.18, "top": 0.03, "products": 0.12}, "top's_imaginary_wavenumber_with_the_rest_of_the_film_held_per_cm": 1013, "bare_film": {"M's_neighbours_Å": "O 1.61, O 1.65, N 1.70, N 1.81", "X's_neighbours_Å": "Si 1.65, Si 1.67", "angles_at_X_from_M_degrees": [91], "distances_Å": {"M–X": 1.65}, "Bader_charges": {"M": 3.13, "X": -1.62}, "gap_at_Γ_eV": {"r²SCAN+rVV10": 4.25, "PBE0-D3(BJ)": 6.07}}, "before the top": {"distances_Å": {"M–X": 1.73, "M–Y": 1.85, "Y–H": 1.02, "X–H": 2.32}, "Bader_charges": {"M": 3.17, "X": -1.62, "Y": -1.44, "H": 0.44}, "Y's_neighbours_Å": "H 1.02, H 1.02, H 1.03, Si 1.85", "gap_at_Γ_eV": {"r²SCAN+rVV10": 4.15, "PBE0-D3(BJ)": 5.96}}, "top": {"distances_Å": {"M–X": 1.99, "M–Y": 1.8, "Y–H": 1.27, "X–H": 1.22}, "Bader_charges": {"M": 3.15, "X": -1.52, "Y": -1.58, "H": 0.56}, "gap_at_Γ_eV": {"r²SCAN+rVV10": 4.24, "PBE0-D3(BJ)": 6.05}}, "products": {"distances_Å": {"M–X": 2.6, "M–Y": 1.71, "Y–H": 3.3, "X–H": 0.97}, "Bader_charges": {"M": 3.12, "X": -1.46, "Y": -1.63, "H": 0.65}, "Y's_neighbours_Å": "H 1.01, H 1.02, Si 1.71", "gap_at_Γ_eV": {"r²SCAN+rVV10": 4.35, "PBE0-D3(BJ)": 6.16}}, "atoms_about_M_at_the_top_Å": "Si(M) 0.00 0.00 0.00; O -1.13 0.16 1.15; N 1.48 0.01 0.95; N 0.76 -1.24 -1.01; N(Y) -0.04 1.49 -1.01; H(H) -1.03 0.81 -1.44; O(X) -1.53 -0.29 -1.25; H -0.25 2.33 -0.48; H 0.79 1.63 -1.58; Si 2.24 -1.07 -0.18; Si -0.60 -1.39 -2.01; Si -1.10 1.11 2.43; O -1.30 -2.78 -1.76; O 2.84 2.07 -0.83; O -2.63 2.30 -0.92; O -0.44 -0.89 -3.54; O 1.14 3.85 -0.38; Si -2.38 2.64 -2.52; N -2.15 1.43 -3.80", "rates": {"25 °C": {"log10_prefactor_per_s": 15.2, "log10_rate_once_there_per_s": 5.2, "log10_rate_at_1_bar_per_s": 0.6, "its_range_over_the_methods": [-4.3, 1.7], "free_energy_of_reaction_eV": 0.12}, "400 °C": {"log10_prefactor_per_s": 14.0, "log10_rate_once_there_per_s": 9.6, "log10_rate_at_1_bar_per_s": 2.7, "its_range_over_the_methods": [0.5, 3.1], "free_energy_of_reaction_eV": 0.75}, "900 °C": {"log10_prefactor_per_s": 13.7, "log10_rate_once_there_per_s": 11.2, "log10_rate_at_1_bar_per_s": 3.6, "its_range_over_the_methods": [2.3, 3.8], "free_energy_of_reaction_eV": 1.53}}}}], "run_times": ["r²SCAN+rVV10 relaxation of the film alone, in VASP, 3 runs (110 atoms): 214 to 222 s each on 16 vCPUs (AMD EPYC).", "a search for the reaction's paths with the learned potential PET-MAD and D3(BJ), 3 runs (114 atoms): 5,519 to 8,251 s each on 8 vCPUs (AMD EPYC).", "r²SCAN+rVV10 search for the saddle and its two sides, in VASP, with the learned potential PET-MAD choosing the steps, 5 runs (114 atoms): 1,181 to 4,006 s each on 16 vCPUs (AMD EPYC, Intel Xeon).", "r²SCAN+rVV10 relaxation of the products, in VASP, with the learned potential PET-MAD choosing the steps, 5 runs (114 atoms): 166 to 330 s each on 16 vCPUs (AMD EPYC, Intel Xeon).", "r²SCAN+rVV10 relaxation of the film once the gas is taken out, in VASP, with the learned potential PET-MAD choosing the steps, 5 runs (110 atoms): 288 to 416 s each on 16 vCPUs (AMD EPYC, Intel Xeon).", "a search for the molecule's other poses with the learned potential PET-MAD and D3(BJ), 5 runs (114 atoms): 86 to 140 s each on 4 vCPUs (AMD EPYC).", "single points in r²SCAN+rVV10, then rev-vdW-DF2, then r²SCAN, then PBE0-D3(BJ), in VASP, 18 runs (4 to 114 atoms): 165 to 1,824 s each on 16 vCPUs (AMD EPYC, Intel Xeon).", "r²SCAN+rVV10 vibrations of the reacting atoms, by finite differences, in VASP, 20 runs (110 to 114 atoms): 513 to 2,431 s each on 16 vCPUs (AMD EPYC, Intel Xeon).", "r²SCAN+rVV10 single points with no spin, opposed spins and as a triplet, in VASP, 10 runs (114 atoms): 503 to 1,238 s each on 16 vCPUs (AMD EPYC, Intel Xeon).", "r²SCAN+rVV10 relaxation of the intact molecule, in VASP, with the learned potential PET-MAD choosing the steps, 2 runs (114 atoms): 104 to 116 s each on 16 vCPUs (AMD EPYC).", "r²SCAN+rVV10 relaxation and vibrations of the free gas, in VASP (4 atoms): 650 s on 16 vCPUs (Intel Xeon)."]}